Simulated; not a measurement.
{"material": "amorphous SiO₂/largely crystalline HfO₂ with an oxide layer of 50% Be and 50% Zr", "family": "dipole layers between amorphous silica and largely crystalline hafnia", "design": {"dopant": "Zr", "codopant": "Be", "share": 50}, "added_cations_1e14_per_cm2": {"Be": 3.63, "Zr": 3.63}, "method": "Learned potentials made this structure. NEP89 quenched the two films, and PET-MAD relaxed them, and then, with every mass set to 25 u, melted the middle of the stack at 5000 K, held it at 3200 K for 4.5 ps, cooled it to 1400 K in 9 ps and then to 100 K, and relaxed it. r²SCAN at 500 eV (PAW, Γ point, dipole correction) then relaxed it for up to 12 steps, towards 0.12 eV/Å. Atoms tagged 0 stayed where the potentials put them, and those tagged 2 moved as one body. The undoped stacks' and crystalline oxides' values were calculated beforehand in the DFT code, with the same PAW files. A threshold shift is the vacuum step of a blank, which is the same stack with a layer of HfO₂, less this stack's.", "check_against_measurements": "This method missed its check: for six elements, differences between mean shifts were 0.32 V off, where 0.25 was allowed and predicting no change gives 0.44. That supports a large change's direction, and not its size. The other quantities are unchecked. No measured shift was compared for Be. No measured shift was compared for Zr.", "limits": "There is no silicon channel, gate metal or fixed charge, and the layer was put at the interface by hand. The potentials have no explicit long-range electrostatics. PET-MAD's energies favour large dipoles more than r²SCAN's do, so it probably exaggerates differences between layers. The slab's free faces can set its gap. The melt's height is fixed by an assumed volume for each oxide, which the added thickness mostly repeats.", "note": "This is one small glass. Its step scatters from glass to glass by 0.6 to 1.2 V, depending on the layer, so only the mean of many is a prediction. A state's shares are as the DFT code divides it among the atoms, and another division would give other shares.", "zero_of_the_shifts": "The blank only adds HfO₂ to HfO₂, which should shift nothing, yet its vacuum step lies 0.26 ± 0.05 V from that of the stack with no layer, for an unknown cause. So the zero of these shifts is unsure by about that much, and those from the blank were mostly more negative than the measured ones.", "threshold_shift_of_all_cells_V": {"mean": 0.034, "standard_error": 0.067, "cells": 128, "mean_from_the_stack_with_no_layer": 0.299}, "r2SCAN": {"vacuum_step_hafnia_less_silica_eV": -2.447, "slab_gap_eV": 4.027, "highest_filled_state_shares": {"O": 0.94, "Si": 0.04, "Hf": 0.0, "Zr": 0.0, "Be": 0.02}, "lowest_empty_state_shares": {"O": 0.42, "Si": 0.0, "Hf": 0.56, "Zr": 0.02, "Be": 0.0}, "threshold_shift_V": 0.503, "largest_force_left_eV_per_angstrom": 0.11, "dopants": {"Be": {"effective_coordination_number": 3.12, "oxygen_bond_angstrom": 1.567, "share_of_its_oxygens_on_Si": 0.55, "share_of_its_oxygens_on_Hf": 0.64}, "Zr": {"effective_coordination_number": 4.97, "oxygen_bond_angstrom": 2.06, "share_of_its_oxygens_on_Si": 0.28, "share_of_its_oxygens_on_Hf": 0.72}}, "Si_O_Si_bridges": 40, "oxygens_on_one_Si": 16, "O_O_bonds": 0}, "structure_from_the_learned_potentials": {"cell_angstrom": [10.5, 10.5, 28.0], "elements": "O O O O O Si Si O Si Si Si Si O O O O O O Si O O O Si O Si Si O Si Si O O O O O O Si O O O O Si O O O O Si Si Si O O O Si Si Si O O O O O O O Si O O O Si O O Si Si O O Hf Hf O Hf Hf O Hf O O O O O Hf O O O O Hf O O Hf Hf Hf Hf Hf O Hf O O Hf Hf O O O O O O O O Hf O O Hf O Hf O O O O O Hf O O Hf O O O O O Hf O O O O Hf O Hf O O O Hf O O O O O O O O O Zr O Be O O Zr Zr Zr Be Be O Be", "tags": "11100010101011010011110001001100010111001110101101010011110111000111000021212112221112111112212111112221211122222222222121111112212221112112122211111111111111111111", "positions_angstrom": [[6.609, 1.507, 11.551], [10.346, 8.242, 8.365], [6.672, 6.827, 14.784], [3.056, 2.138, 5.169], [9.836, 2.84, 7.462], [6.588, 8.017, 8.419], [8.109, 6.558, 14.099], [6.633, 6.939, 7.215], [3.055, 6.966, 9.808], [5.746, 5.693, 6.727], [5.131, 1.867, 10.953], [9.728, 3.36, 5.908], [1.109, 3.968, 11.197], [1.457, 7.266, 10.178], [7.892, 8.933, 8.264], [2.421, 10.396, 13.487], [4.562, 0.267, 6.337], [6.863, 2.815, 7.402], [7.999, 7.141, 11.089], [9.11, 2.731, 11.268], [7.703, 2.689, 13.58], [6.809, 7.294, 9.93], [1.737, 2.535, 6.003], [1.404, 1.349, 7.079], [3.181, 6.99, 6.582], [0.139, 6.933, 9.302], [0.522, 5.616, 8.411], [4.098, 9.515, 7.203], [9.346, 9.684, 11.82], [2.138, 9.96, 10.896], [2.936, 9.624, 8.355], [5.341, 8.984, 8.092], [10.031, 4.957, 6.033], [9.598, 9.914, 10.244], [1.696, 6.51, 6.181], [0.261, 2.605, 11.022], [3.93, 8.25, 10.346], [2.255, 4.848, 16.485], [3.284, 7.019, 8.217], [5.412, 4.876, 8.088], [3.437, 9.763, 9.945], [0.507, 1.891, 9.562], [7.876, 6.22, 12.474], [1.871, 3.975, 6.772], [4.461, 0.475, 10.341], [6.883, 3.196, 5.807], [2.56, 5.328, 18.052], [1.864, 9.356, 12.352], [3.531, 8.483, 6.08], [2.566, 7.932, 12.736], [0.426, 2.668, 5.047], [2.698, 6.63, 13.698], [5.512, 3.273, 8.202], [0.095, 1.511, 8.035], [9.352, 6.689, 10.278], [8.176, 8.582, 11.814], [3.315, 5.524, 10.394], [9.103, 7.809, 14.409], [6.562, 4.777, 5.678], [3.815, 6.999, 14.861], [8.783, 0.484, 12.59], [9.329, 9.468, 8.707], [9.449, 0.382, 7.937], [4.343, 6.039, 6.002], [8.344, 2.953, 5.2], [8.048, 1.898, 12.195], [5.484, 2.828, 9.711], [2.893, 5.222, 12.876], [0.892, 5.282, 6.873], [4.426, 1.811, 5.96], [4.299, 2.592, 7.383], [5.72, 2.302, 5.112], [7.244, 1.629, 22.523], [0.262, 2.796, 18.754], [1.992, 0.485, 22.942], [0.181, 7.898, 18.77], [3.744, 1.636, 22.522], [7.45, 3.905, 17.144], [8.989, 0.27, 17.536], [1.988, 5.739, 22.95], [0.241, 2.889, 20.944], [8.992, 8.179, 22.891], [4.524, 9.826, 15.133], [0.037, 3.123, 14.693], [5.628, 10.493, 16.753], [5.496, 0.485, 22.945], [5.298, 1.789, 15.609], [4.835, 8.232, 16.909], [2.314, 8.797, 16.312], [3.656, 8.18, 18.617], [1.882, 6.774, 18.586], [0.239, 5.414, 21.135], [3.739, 6.889, 22.52], [1.806, 0.119, 17.376], [8.992, 9.546, 21.413], [7.194, 2.834, 18.862], [7.308, 8.137, 18.817], [7.657, 1.275, 16.37], [8.762, 5.457, 17.649], [8.98, 6.84, 19.126], [8.989, 5.737, 22.953], [0.241, 1.632, 22.523], [5.493, 9.55, 21.417], [8.965, 9.388, 19.26], [5.491, 5.741, 22.949], [5.482, 3.706, 19.41], [5.472, 8.871, 19.338], [3.862, 0.021, 17.914], [7.244, 0.164, 21.125], [5.491, 2.927, 22.897], [8.992, 2.924, 22.905], [1.991, 9.553, 21.414], [1.988, 8.18, 22.886], [0.24, 8.14, 20.933], [7.242, 6.886, 22.522], [0.24, 0.167, 21.127], [8.991, 4.296, 21.43], [7.251, 2.887, 20.944], [5.488, 8.181, 22.892], [0.194, 1.418, 17.23], [3.742, 8.141, 20.934], [10.227, 6.81, 16.857], [1.004, 1.494, 14.136], [3.684, 3.096, 17.62], [1.926, 9.25, 19.177], [5.414, 6.329, 16.175], [4.062, 6.044, 17.994], [7.246, 8.136, 20.935], [3.74, 5.413, 21.137], [7.334, 9.434, 17.256], [3.745, 0.167, 21.13], [5.491, 4.301, 21.427], [1.993, 2.926, 22.897], [8.932, 1.631, 18.98], [8.922, 4.166, 19.31], [10.327, 4.157, 17.253], [0.24, 6.888, 22.519], [6.946, 6.541, 17.582], [4.04, 1.959, 19.081], [8.99, 0.48, 22.943], [1.973, 1.545, 18.973], [7.243, 5.413, 21.136], [1.988, 4.3, 21.426], [3.743, 2.889, 20.94], [1.902, 4.29, 19.175], [4.219, 2.692, 11.984], [5.93, 1.271, 18.492], [2.614, 2.959, 14.027], [2.582, 1.129, 15.714], [0.244, 9.16, 12.525], [5.308, 4.393, 15.431], [1.224, 6.589, 14.468], [0.251, 8.387, 15.347], [0.749, 1.6, 12.208], [3.309, 3.566, 12.804], [8.78, 5.311, 15.02], [0.138, 10.364, 15.034], [6.991, 2.931, 15.373], [3.715, 3.116, 15.693], [0.351, 4.865, 15.418], [2.25, 4.956, 11.287], [3.773, 8.496, 15.671], [0.021, 9.323, 17.314], [3.328, 0.124, 14.701]]}, "structure_after_r2SCAN": {"cell_angstrom": [10.5, 10.5, 28.0], "elements": "O O O O O Si Si O Si Si Si Si O O O O O O Si O O O Si O Si Si O Si Si O O O O O O Si O O O O Si O O O O Si Si Si O O O Si Si Si O O O O O O O Si O O O Si O O Si Si O O Hf Hf O Hf Hf O Hf O O O O O Hf O O O O Hf O O Hf Hf Hf Hf Hf O Hf O O Hf Hf O O O O O O O O Hf O O Hf O Hf O O O O O Hf O O Hf O O O O O Hf O O O O Hf O Hf O O O Hf O O O O O O O O O Zr O Be O O Zr Zr Zr Be Be O Be", "tags": "11100010101011010011110001001100010111001110101101010011110111000111000021212112221112111112212111112221211122222222222121111112212221112112122211111111111111111111", "positions_angstrom": [[6.515, 1.354, 11.445], [10.364, 8.265, 8.409], [6.456, 6.243, 14.604], [3.056, 2.138, 5.169], [9.836, 2.84, 7.462], [6.588, 8.017, 8.419], [7.93, 6.138, 13.953], [6.633, 6.939, 7.215], [3.025, 6.874, 9.79], [5.746, 5.693, 6.727], [5.012, 1.778, 10.926], [9.728, 3.36, 5.908], [1.054, 3.774, 11.196], [1.434, 7.174, 10.198], [7.892, 8.933, 8.264], [2.356, 10.168, 13.275], [4.562, 0.267, 6.337], [6.863, 2.815, 7.402], [7.927, 7.024, 11.028], [9.026, 2.566, 11.25], [7.477, 2.527, 13.489], [6.756, 7.234, 9.885], [1.737, 2.535, 6.003], [1.404, 1.349, 7.079], [3.181, 6.99, 6.582], [0.118, 6.92, 9.297], [0.522, 5.616, 8.411], [4.098, 9.515, 7.203], [9.197, 9.562, 11.795], [1.993, 9.734, 10.794], [2.936, 9.624, 8.355], [5.341, 8.984, 8.092], [10.031, 4.957, 6.033], [9.445, 9.914, 10.256], [1.696, 6.51, 6.181], [0.176, 2.434, 11.008], [3.89, 8.153, 10.372], [1.949, 4.311, 16.35], [3.284, 7.019, 8.217], [5.412, 4.876, 8.088], [3.369, 9.659, 9.941], [0.502, 1.804, 9.552], [7.777, 5.988, 12.307], [1.871, 3.975, 6.772], [4.346, 0.387, 10.347], [6.883, 3.196, 5.807], [2.243, 4.756, 17.926], [1.72, 9.09, 12.233], [3.531, 8.483, 6.08], [2.302, 7.64, 12.726], [0.426, 2.668, 5.047], [2.45, 6.257, 13.567], [5.512, 3.273, 8.202], [0.095, 1.511, 8.035], [9.316, 6.66, 10.24], [8.054, 8.44, 11.811], [3.254, 5.392, 10.27], [8.824, 7.452, 14.341], [6.562, 4.777, 5.678], [3.555, 6.531, 14.74], [8.662, 0.345, 12.638], [9.316, 9.477, 8.703], [9.449, 0.382, 7.937], [4.343, 6.039, 6.002], [8.344, 2.953, 5.2], [7.926, 1.748, 12.139], [5.377, 2.796, 9.718], [2.776, 4.931, 12.702], [0.892, 5.282, 6.873], [4.426, 1.811, 5.96], [4.299, 2.592, 7.383], [5.72, 2.302, 5.112], [6.865, 0.986, 22.331], [-0.111, 2.196, 18.54], [1.612, -0.158, 22.751], [-0.151, 7.311, 18.6], [3.364, 0.993, 22.331], [7.178, 3.306, 16.92], [8.605, -0.339, 17.409], [1.609, 5.096, 22.759], [-0.138, 2.246, 20.752], [8.612, 7.536, 22.7], [4.177, 9.278, 15.01], [-0.424, 2.448, 14.628], [5.32, 9.921, 16.597], [5.117, -0.158, 22.754], [4.919, 1.229, 15.386], [4.608, 7.685, 16.749], [2.105, 8.119, 16.39], [3.266, 7.606, 18.371], [1.553, 6.172, 18.502], [-0.14, 4.771, 20.944], [3.36, 6.246, 22.328], [1.443, -0.453, 17.115], [8.613, 8.904, 21.222], [6.834, 2.285, 18.679], [6.926, 7.515, 18.629], [7.291, 0.624, 16.146], [8.492, 4.881, 17.446], [8.642, 6.244, 18.928], [8.61, 5.094, 22.761], [-0.138, 0.989, 22.332], [5.114, 8.907, 21.226], [8.58, 8.774, 19.092], [5.112, 5.098, 22.758], [5.136, 3.138, 19.224], [5.103, 8.3, 19.148], [3.512, -0.502, 17.715], [6.865, -0.479, 20.933], [5.112, 2.284, 22.706], [8.613, 2.281, 22.714], [1.611, 8.91, 21.222], [1.609, 7.537, 22.694], [-0.139, 7.497, 20.741], [6.863, 6.243, 22.331], [-0.139, -0.476, 20.936], [8.612, 3.653, 21.239], [6.872, 2.244, 20.752], [5.108, 7.538, 22.7], [-0.213, 0.816, 17.041], [3.363, 7.498, 20.742], [10.003, 6.224, 16.731], [0.752, 1.012, 14.014], [3.378, 2.598, 17.484], [1.544, 8.685, 19.004], [5.152, 5.792, 15.969], [3.73, 5.51, 17.819], [6.867, 7.493, 20.744], [3.361, 4.77, 20.945], [6.999, 8.821, 17.092], [3.366, -0.476, 20.938], [5.112, 3.658, 21.236], [1.614, 2.283, 22.706], [8.546, 1.048, 18.807], [8.572, 3.574, 19.106], [10.037, 3.572, 17.047], [-0.14, 6.245, 22.328], [6.648, 5.919, 17.383], [3.666, 1.355, 18.873], [8.611, -0.163, 22.752], [1.608, 0.974, 18.712], [6.864, 4.77, 20.944], [1.609, 3.656, 21.235], [3.364, 2.246, 20.749], [1.556, 3.687, 19.003], [4.055, 2.489, 12.022], [5.599, 0.716, 18.283], [2.117, 2.8, 13.978], [2.324, 0.725, 15.553], [0.094, 9.007, 12.453], [5.004, 3.854, 15.304], [0.974, 6.068, 14.296], [0.02, 7.755, 15.262], [0.637, 1.348, 12.108], [2.963, 3.289, 12.734], [8.696, 4.91, 14.787], [0.302, 9.73, 15.019], [6.635, 2.334, 15.223], [3.382, 2.643, 15.57], [0.142, 4.205, 15.188], [2.216, 4.751, 11.139], [3.51, 7.96, 15.575], [-0.356, 8.738, 17.152], [3.175, -0.226, 14.538]]}, "run_times": ["melt and quench of 2 cells with the learned potential PET-MAD, 64 runs (164 atoms): 2,131 to 5,766 s each on 4 vCPUs (AMD EPYC, Intel Xeon).", "r²SCAN relaxation, 128 runs (164 atoms): 101 to 643 s each on 16 vCPUs (AMD EPYC, Intel Xeon).", "HSE06 single point, 4 runs (164 atoms): 531 to 794 s each on 16 vCPUs (AMD EPYC, Intel Xeon)."]}